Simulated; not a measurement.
{"formula": "CuV2F12", "space_group": "P-1", "property": "orbital make-up of the electronic states", "method": {"name": "r²SCAN+U+rVV10 (U = 3 eV on Cu and 1 eV on V), with Löwdin's projections of the states", "program": "our DFT code", "known_error": "In our tests on eleven compounds of Cr to Ni, VASP's U, which acts on other orbitals than our DFT code's, gave the d states 1 to 9 points more of the valence edge, in one made the lowest empty state another band's, and moved the d states' centre up by up to 0.4 eV and the anion's p down by up to 0.6 in the five where those were compared, while another choice of orbitals often changes a share by 10 to 60% of itself."}, "notes": ["Our DFT code projects the states on free atoms' orbitals, made orthogonal by Löwdin's method, and our own script averages over energy, so counts and shares are approximate.", "A shell's centre is the mean energy of the middle 80% of its filled states, over all its element's atoms, and its marks are the means around their 10% and 90% points. Its count includes its share of the bonds, so a formally empty shell has one too.", "What a shell has below the lowest energy that is counted, as in the 2s bands of N, O and F, is left out, so its count can be short.", "Energies are from the valence-band top, and states are counted down to −12 eV. A shell may have gaps between its marks, so its centre is a mean and needn't be a level. Weight in a distant band can pull a mark far out, and the centre too.", "The U lowers the filled states of the shell that it acts on and raises the empty ones, so these figures depend on its size.", "The shares of the highest filled and the lowest empty state are means over any states that are degenerate with them. Those within 0.3 eV can differ, since a flatter band nearby can outweigh that state.", "The rest of the states lies in shells that aren't named, such as most elements' outer s, or in no orbital, as between the atoms. Most metals' empty p shells aren't projected on, so their neighbours' counts and shares take in part of that weight.", "The remaining notes are on the crystal's structure and ground state.", "In our tests on five chlorides and bromides, the gap in r²SCAN with a U was up to 1.5 eV too narrow. We have tested no fluoride, whose gap may be several eV too narrow.", "r²SCAN+U+rVV10 can choose the wrong magnetic order, or give one to a crystal that really has none."], "caution": "The crystal's structure or ground state is in some doubt; see the notes after the results.", "structure": {"cell": {"a": 4.825, "b": 5.138, "c": 8.444, "alpha": 75.36, "beta": 88.1, "gamma": 63.05}, "sites": [["Cu", "1a", 0, 0, 0], ["V", "2i", 0.2289, 0.5116, 0.732], ["F", "2i", 0.17, 0.2671, 0.2795], ["F", "2i", 0.1937, 0.2556, 0.9313], ["F", "2i", 0.2062, 0.2697, 0.6315], ["F", "2i", 0.2592, 0.7376, 0.8694], ["F", "2i", 0.2858, 0.7404, 0.5624], ["F", "2i", 0.3593, 0.715, 0.2118]], "relaxed_in": "r²SCAN+U+rVV10 (U = 3 eV on Cu and 1 eV on V)", "starting_structure": "a guess, made by putting other elements into another crystal's structure, and relaxing or resizing it with learned potentials"}, "values": {"filled_shells": {"Cu 3d": {"electrons_per_atom": 9.0, "centre_eV": -2.49, "lower_mark_eV": -5.1, "upper_mark_eV": -0.5}, "V 3d": {"electrons_per_atom": 2.6, "centre_eV": -4.52, "lower_mark_eV": -5.4, "upper_mark_eV": -3.2}, "F 2p": {"electrons_per_atom": 5.4, "centre_eV": -2.91, "lower_mark_eV": -4.9, "upper_mark_eV": -1.3}}, "shares_within_0.3_eV_of_the_valence_band_top_percent": {"Cu 3d": 64, "F 2p": 32, "V 3d": 1, "the rest": 3}, "shares_within_0.3_eV_of_the_conduction_band_bottom_percent": {"V 3d": 72, "F 2p": 24, "Cu 3d": 1, "the rest": 3}, "shares_of_the_highest_filled_state_percent": {"Cu 3d": 62, "F 2p": 34, "the rest": 3}, "shares_of_the_lowest_empty_state_percent": {"V 3d": 69, "F 2p": 21, "Cu 3d": 8, "the rest": 3}, "other_spins_edge_below_the_valence_band_top_eV": 0.61, "other_spins_edge_above_the_conduction_band_bottom_eV": 0.03, "top_and_bottom_have_opposite_spins": false}, "ground_state": {"method": "r²SCAN+U+rVV10", "program": "our DFT code", "energy_above_hull_meV_per_atom": 0, "magnetic_order": "ferromagnetic", "kind_of_order_is_decided_in_this_method": false}, "notes_on_the_results": {"notes": ["The remaining notes are on the crystal's structure and ground state.", "The magnetic order is undecided, since the lowest states are too close to rank with confidence.", "The electrons with a U may settle in several states, and this is the lowest that a search found in this cell."]}, "run_times": {"this_property": ["Our DFT code, r²SCAN+U+rVV10 single point with density of states (15 atoms, 108 k-points, 1,183-point k-mesh for the density of states, spin-polarised): 96 s on 16 vCPUs (AMD EPYC)."]}}